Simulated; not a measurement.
{"title": "HCl splitting its H–Cl bond, from starts over HfCl and O, on bare monoclinic HfO₂(001) (after 1 HCl)", "sort": "a cation's further halogenation", "process": "chemical etching, by neutral molecules or atoms in a vacuum, with no ions, light or solvent", "equation": "*HfCl + HCl(g) → *HfCl–Cl + H (on 1 O), where Cl99 is shared with Hf83", "notation": "A star marks an atom that is bound to the rest of the solid, a dot a dangling bond, and (g) one molecule or atom in the gas. A cation is written with every halogen that touches it, shared ones included, and without its other anions, so that isn't its valence.", "surface": "bare monoclinic HfO₂(001). The surface had already been through *Hf + *O + HCl(g) → *Hf–Cl + *O–H. Each earlier step gave the lowest such product that a search found, whatever its barrier.", "molecules": ["HCl, hydrogen chloride"], "series": [{"series": "A molecule parts over two of the surface's atoms (the etchant: HCl; the proton's relay: none; the earlier steps: 1 × HCl on one cation; the atoms to which its halves are drawn: a cation and O)", "what_changes": "the surface and its site", "here": "bare monoclinic HfO₂(001); Hf and O"}, {"series": "A molecule parts over two of the surface's atoms (the etchant: HCl; the proton's relay: none; the surface: bare monoclinic HfO₂(001); the atoms to which its halves are drawn: Hf and O; the earlier steps' gas: HCl)", "what_changes": "the number of earlier steps on that atom", "here": "1"}, {"series": "A molecule parts over two of the surface's atoms (the etchant: HX; the proton's relay: none; the surface: bare monoclinic HfO₂(001); the earlier steps: 1 × HX on one Hf; the atoms to which its halves are drawn: Hf and O)", "what_changes": "the halogen X", "here": "Cl"}], "method": {"slab": "The slab was cut from the bulk crystal, with 4 trilayers, of which the lowest is held. Its back is bare and relaxed. For this record DFT relaxed all but the 24 held atoms of the slab's 98 (Hf₃₂HO₆₄Cl), in a periodic cell of 10.18 by 10.37 Å at 90° (1.06 nm²) that is 25 Å high.", "dft": "Plane-wave PAW DFT, with a cutoff of 540 eV (around which the plane waves fade out), the Γ point alone, Gaussian smearing of 0.01 eV and a dipole correction. Each gas is one molecule in a box, at the same cutoff. Structures were converged on r²SCAN+rVV10's own forces, to 0.03 eV/Å unless a doubt says otherwise, by our optimiser, in which a learned potential only chooses the next point. Each energy is then a single point with a search for lower electronic states, magnetic ones included. The values in HSE06-D3(BJ), rev-vdW-DF2, RPBE and ωB97M-V are such single points on r²SCAN+rVV10's structures, and not those methods' own minima or saddles. RPBE has no dispersion term, so can put a state that dispersion binds, as it does a large adsorbed molecule, far too high.", "search": "Paths were searched with the potential PET-MAD (PET-MAD-S 1.6, learned from r²SCAN without spin), with D3(BJ) added. From 6 choices of reacting atoms it relaxed 100 poses with the bonds half made, tried to climb from 8 of them to saddles, and drove the bonds from 10 other starts, and found 11 paths, repeats included. The choices were of these sorts: over two bonded atoms; over two atoms that aren't bonded. 2 of the lowest paths were then tried in DFT. The record gives one that runs downhill from the gas if there is one, and otherwise the lowest, preferring those without side reactions. Each saddle has a negative curvature in DFT, and was followed down on both sides. A lower path, or another reaction altogether, may exist. Any barrier between the gas and the path's start wasn't searched for in DFT. Beside those counts, a second search from 27 new starts, with another learned potential, offered DFT no further path.", "zero_point_terms": "They are harmonic, from the vibrations of 9 atoms at and around the reacting bonds, with all the others held.", "warnings": "The optimiser's points go through the program's interface for dynamics, which can warn of a trajectory's energy whenever the search jumps to an unrelated structure. A real change of electronic state at a given structure shows against its single point, and is then listed as a doubt."}, "known_errors": ["This sort of step hasn't been checked against measurements. Where 17 saddles from the same search were set against experiments, mostly for small molecules on silicon and metals, r²SCAN+rVV10's energy from the gas was off by 0.38 eV on average (70% of their mean size), and too low in 16.", "In a random 44 steps with a whole barrier, a harder search from another seed moved that by a mean 0.04 eV (3%), and lowered no highest saddle by over 0.05 eV, but in two it found only a barrier 0.3 or 0.5 eV (5 or 48%) higher. Of eight with a partial or stray path, it lowered one by 1.05 eV (75% of those barriers' mean). Of 11 with no barrier, it gave a saddle in one. ", "Energies are electronic ones, extrapolated to no smearing, with no zero-point, thermal or entropy terms and no spin–orbit coupling. They hold for this slab and coverage, and the slab's size wasn't varied for this case.", "A surface that earlier steps prepared may not be in its lowest form. "], "reacting_bonds": {"mechanism_searched": "The molecule's Cl goes to Hf. Its H is drawn towards O, but may end elsewhere.", "site_and_mechanism": "over two bonded atoms", "bonds_to_form": ["Hf85–Cl99"], "bonds_to_break": ["Cl99–H100"], "pairs_that_the_search_drew_together": ["O93–H100"], "bonds_free_to_break_or_stay": ["Hf85–O93"]}, "outcome": "One saddle was found on the path. The lowest product found is another form of *HfCl–Cl + H (on 1 O).", "values": [{"quantity": "barrier", "definition": "The energy of the saddle less that of the path's start.", "eV": {"r²SCAN+rVV10": 0.05, "HSE06-D3(BJ)": 0.09, "rev-vdW-DF2": 0.09, "RPBE": 0.28, "ωB97M-V": 0.13}, "agreement": "The slab's 4 methods with dispersion span 0.08 eV.", "zero_point_term_to_add_eV": {"r²SCAN+rVV10": -0.04}}, {"quantity": "saddle's energy from the gas", "definition": "The energy of the saddle less that of the reactants apart. It's negative where the saddle lies below the gas's level.", "eV": {"r²SCAN+rVV10": -0.25, "HSE06-D3(BJ)": -0.21, "rev-vdW-DF2": -0.12, "RPBE": 0.46, "ωB97M-V": -0.17}, "agreement": "The slab's 4 methods with dispersion agree on the sign, and span 0.13 eV, or 52% of r²SCAN+rVV10's value. RPBE, without dispersion, has the opposite sign to r²SCAN+rVV10.", "zero_point_term_to_add_eV": {"r²SCAN+rVV10": 0.01}}, {"quantity": "reverse barrier", "definition": "The energy of the saddle less that of the path's end.", "eV": {"r²SCAN+rVV10": 0.87, "HSE06-D3(BJ)": 0.91, "rev-vdW-DF2": 0.75, "RPBE": 0.62, "ωB97M-V": 1.0}, "agreement": "The slab's 4 methods with dispersion span 0.25 eV, or 29% of r²SCAN+rVV10's value.", "zero_point_term_to_add_eV": {"r²SCAN+rVV10": -0.14}}, {"quantity": "largest rise", "definition": "Each method's own largest rise from one state to a later one, between the reactants and the products, among the states that it calculated. In r²SCAN+rVV10 it's from the path's start to the saddle.", "eV": {"r²SCAN+rVV10": 0.05, "HSE06-D3(BJ)": 0.09, "rev-vdW-DF2": 0.09, "RPBE": 0.46, "ωB97M-V": 0.13}, "agreement": "The slab's 4 methods with dispersion span 0.08 eV.", "zero_point_term_to_add_eV": {"r²SCAN+rVV10": -0.04}}, {"quantity": "adsorption energy", "definition": "The energy of the path's start less that of the reactants apart. It's negative where the gas binds, before it reacts. Only places near the reacting sites were searched.", "eV": {"r²SCAN+rVV10": -0.3, "HSE06-D3(BJ)": -0.31, "rev-vdW-DF2": -0.22, "RPBE": 0.19, "ωB97M-V": -0.3}, "agreement": "The slab's 4 methods with dispersion agree on the sign, and span 0.09 eV, or 30% of r²SCAN+rVV10's value. RPBE, without dispersion, has the opposite sign to r²SCAN+rVV10.", "zero_point_term_to_add_eV": {"r²SCAN+rVV10": 0.05}}, {"quantity": "reaction energy", "definition": "The energy of the path's end less that of the reactants apart. It's negative where the step releases energy. The product is the minimum in which this path ends, and may not be the lowest.", "eV": {"r²SCAN+rVV10": -1.12, "HSE06-D3(BJ)": -1.13, "rev-vdW-DF2": -0.88, "RPBE": -0.16, "ωB97M-V": -1.16}, "agreement": "The slab's 4 methods with dispersion agree on the sign, and span 0.28 eV, or 25% of r²SCAN+rVV10's value. RPBE, without dispersion, has the same sign as r²SCAN+rVV10.", "zero_point_term_to_add_eV": {"r²SCAN+rVV10": 0.15}}, {"quantity": "reaction energy to the lowest product found", "definition": "The energy of the same bond's splitting, to the lowest product found, which was built from another halogen's product of this step, and relaxed by DFT. No path to that product was calculated. This case's series take this value. Its route or site: over two atoms that aren't bonded. In it Hf85 is bonded to O93, O77, O74, O69, Cl97 and Cl99; O90 is bonded to H100, Hf87 and Hf82; Cl99 is bonded to Hf85 and Hf82; H100 is bonded to O90.", "eV": {"r²SCAN+rVV10": -1.79, "HSE06-D3(BJ)": -1.83, "rev-vdW-DF2": -1.51, "RPBE": -0.84, "ωB97M-V": -1.81}, "agreement": "The slab's 4 methods with dispersion agree on the sign, and span 0.32 eV, or 18% of r²SCAN+rVV10's value. RPBE, without dispersion, has the same sign as r²SCAN+rVV10."}], "rate_constants": {"about": "log₁₀ of rates in s⁻¹ over one saddle at one site, by harmonic transition-state theory. Each takes its method's energies, and r²SCAN+rVV10's quantum vibrations of the atoms that the zero-point terms cover, with those under 50 cm⁻¹ raised to that. The spread is that of the methods with dispersion. It isn't the whole error, since tunnelling, other paths, anharmonic motion and the other atoms' entropy are left out. None is given where a barrier is too low for the theory, or from a molecule that the method binds by under 3kT. They haven't been checked against measurements, and aren't rates of growth or etching.", "tables": [{"of": "From the gas over the saddle. It's for a free site and an ideal gas at 1 Torr, and holds while adsorbed molecules mostly desorb again. None is given where they would mostly fill the site.", "rates": [{"celsius": 25, "log10_per_second": {"r²SCAN+rVV10": null, "HSE06-D3(BJ)": null, "rev-vdW-DF2": 4.4, "RPBE": -5.5, "ωB97M-V": null}}, {"celsius": 250, "log10_per_second": {"r²SCAN+rVV10": 4.8, "HSE06-D3(BJ)": 4.4, "rev-vdW-DF2": 3.5, "RPBE": -2.1, "ωB97M-V": 4.0}, "spread_in_decades": 1.3}, {"celsius": 600, "log10_per_second": {"r²SCAN+rVV10": 3.9, "HSE06-D3(BJ)": 3.7, "rev-vdW-DF2": 3.1, "RPBE": -0.3, "ωB97M-V": 3.4}, "spread_in_decades": 0.8}]}, {"of": "From the path's start over the saddle. The molecule can desorb instead, so this doesn't rank gases by how readily they react.", "rates": [{"celsius": 25, "log10_per_second": {"r²SCAN+rVV10": null, "HSE06-D3(BJ)": 11.1, "rev-vdW-DF2": 11.0, "RPBE": null, "ωB97M-V": 10.3}}, {"celsius": 250, "log10_per_second": {"r²SCAN+rVV10": null, "HSE06-D3(BJ)": 11.4, "rev-vdW-DF2": 11.3, "RPBE": null, "ωB97M-V": 10.9}}, {"celsius": 600, "log10_per_second": {"r²SCAN+rVV10": null, "HSE06-D3(BJ)": 11.5, "rev-vdW-DF2": null, "RPBE": null, "ωB97M-V": 11.3}}]}, {"of": "Backwards from the path's end over the saddle.", "rates": [{"celsius": 25, "log10_per_second": {"r²SCAN+rVV10": 0.5, "HSE06-D3(BJ)": -0.2, "rev-vdW-DF2": 2.5, "RPBE": 4.8, "ωB97M-V": -1.6}, "spread_in_decades": 4.1}, {"celsius": 250, "log10_per_second": {"r²SCAN+rVV10": 5.9, "HSE06-D3(BJ)": 5.5, "rev-vdW-DF2": 7.1, "RPBE": 8.4, "ωB97M-V": 4.7}, "spread_in_decades": 2.4}, {"celsius": 600, "log10_per_second": {"r²SCAN+rVV10": 8.8, "HSE06-D3(BJ)": 8.6, "rev-vdW-DF2": 9.5, "RPBE": 10.3, "ωB97M-V": 8.1}, "spread_in_decades": 1.4}]}]}, "states": {"about": "All of these are r²SCAN+rVV10's, unless a key names another method. An atom's number is its place in the cell, and a bonded neighbour is any atom within about 1.3 times the sum of the covalent radii, which at a saddle can be a mere contact. Energies count from the surface before the step, with any arriving gas far away. An imaginary wavenumber is from DFT's curvature along a direction that the optimiser's model gave, so its size is a lower limit. Stiff vibrations are the harmonic ones above 1300 cm⁻¹, of the atoms around the reacting bonds alone. A slab's gap and edges are those of the whole thin slab at its k-points, surface states and underside included, so they aren't the material's own. Where a molecule has no bound empty level, its LUMO is a state of its box. The dipole is the whole cell's, and is positive where its positive end is on top.", "in_order": [{"state": "the surface before the step", "is": "a minimum", "lengths_Å": {"Hf85–O93": 1.91}, "bonded_neighbours_Å": {"Hf85": "O93 1.91, O77 1.95, O74 2.08, O69 2.17, Cl97 2.41", "O93": "Hf85 1.91, Hf81 1.98"}, "bader_charges_e": {"Hf85": 2.6, "O93": -1.25}, "gap_eV": {"r²SCAN+rVV10": 4.18, "HSE06-D3(BJ)": 5.28}, "band_edges_from_the_vacuum_eV": {"r²SCAN+rVV10": {"highest_filled": -7.61, "lowest_empty": -3.42}, "HSE06-D3(BJ)": {"highest_filled": -8.33, "lowest_empty": -3.06}}, "dipole_e_Å": -0.16, "angles_deg": {"Hf85–O93–Hf81": 114}}, {"state": "the arriving gas", "is": "a molecule of HCl", "lengths_Å": {"Cl99–H100": 1.28}, "stiff_vibrations_per_cm": [2974], "bonded_neighbours_Å": {"Cl99": "H100 1.28", "H100": "Cl99 1.28"}, "bader_charges_e": {"Cl99": -0.29, "H100": 0.29}, "homo_lumo_gap_eV": {"r²SCAN+rVV10": 7.77, "HSE06-D3(BJ)": 8.29}}, {"state": "the path's start", "is": "a minimum", "energy_eV": -0.3, "lengths_Å": {"Hf85–Cl99": 3.65, "Cl99–H100": 1.3, "O93–H100": 1.93, "Hf85–O93": 1.93}, "stiff_vibrations_per_cm": [2649], "bonded_neighbours_Å": {"Hf85": "O93 1.93, O77 1.95, O74 2.08, O69 2.15, Cl97 2.41", "O93": "Hf85 1.93, Hf81 2.01", "Cl99": "H100 1.30", "H100": "Cl99 1.30"}, "bader_charges_e": {"Hf85": 2.6, "O93": -1.28, "Cl99": -0.38, "H100": 0.35, "sum over the atoms from the gas": -0.02}, "gap_eV": {"r²SCAN+rVV10": 4.13, "HSE06-D3(BJ)": 5.22}, "dipole_e_Å": -0.19}, {"state": "the saddle", "is": "a saddle", "energy_eV": -0.25, "lengths_Å": {"Hf85–Cl99": 3.12, "Cl99–H100": 1.42, "O93–H100": 1.43, "Hf85–O93": 1.98}, "angles_deg": {"H100–Cl99–Hf85": 50, "O93–Hf85–Cl99": 62}, "imaginary_wavenumber_per_cm": 226, "stiff_vibrations_per_cm": [1409], "bonded_neighbours_Å": {"Hf85": "O77 1.94, O93 1.98, O74 2.08, O69 2.16, Cl97 2.43, Cl99 3.12", "O93": "Hf85 1.98, Hf81 2.04", "Cl99": "H100 1.42, Hf85 3.12", "H100": "Cl99 1.42"}, "bader_charges_e": {"Hf85": 2.61, "O93": -1.28, "Cl99": -0.53, "H100": 0.47, "sum over the atoms from the gas": -0.07}, "gap_eV": {"r²SCAN+rVV10": 4.03, "HSE06-D3(BJ)": 5.09}, "dipole_e_Å": -0.19}, {"state": "the path's end", "is": "a minimum", "energy_eV": -1.12, "lengths_Å": {"Hf85–Cl99": 2.54, "Cl99–H100": 2.76, "O93–H100": 0.96, "Hf85–O93": 2.08}, "stiff_vibrations_per_cm": [3802], "bonded_neighbours_Å": {"Hf85": "O77 1.98, O74 2.08, O93 2.08, O69 2.15, Cl97 2.49, Cl99 2.54", "O93": "H100 0.96, Hf85 2.08, Hf81 2.10", "Cl99": "Hf85 2.54, Hf83 3.05", "H100": "O93 0.96"}, "bader_charges_e": {"Hf85": 2.64, "O93": -1.31, "Cl99": -0.7, "H100": 0.64, "sum over the atoms from the gas": -0.06}, "gap_eV": {"r²SCAN+rVV10": 3.92, "HSE06-D3(BJ)": 4.94}, "dipole_e_Å": -0.07, "other_bonds_since_the_reactants": "Hf82–Cl97 and Hf83–Cl99 formed"}]}, "structures": {"about": "Positions in Å of the reacting groups and the atoms that hold them, with the vacuum along +z. The minima and saddles are r²SCAN+rVV10's. The slab is periodic in its plane, so two bonded atoms may be printed a cell apart.", "the path's start": "O69 2.73 1.32 13.36; O74 3.14 -1.19 13.91; O77 5.13 1.51 14.39; Hf81 1.48 2.88 14.78; Hf83 6.61 2.82 14.88; Hf85 3.66 0.44 15.09; O93 2.56 1.74 16.02; Cl97 4.41 -1.13 16.77; Cl99 4.92 2.15 18.06; H100 3.76 2.14 17.48", "the saddle": "O69 2.74 1.32 13.39; O74 3.14 -1.17 13.90; O77 5.15 1.48 14.34; Hf81 1.47 2.89 14.77; Hf83 6.60 2.81 14.90; Hf85 3.71 0.43 15.10; O93 2.58 1.75 16.04; Cl97 4.40 -1.29 16.67; Cl99 4.92 1.92 17.55; H100 3.62 2.02 16.97", "the path's end": "O69 2.72 1.32 13.47; O74 3.22 -1.19 13.92; O77 5.15 1.43 14.23; Hf81 1.39 2.94 14.68; Hf83 6.59 2.73 14.90; Hf85 3.73 0.41 15.14; O93 2.46 1.78 16.07; Cl97 3.13 -1.29 16.86; Cl99 5.23 1.09 17.07; H100 2.57 1.86 17.02"}, "run_times": ["search for the lowest product with the learned potential PET-MAD and D3(BJ) (98 atoms): 407 s on 16 vCPUs (AMD EPYC).", "r²SCAN+rVV10 relaxation, with the learned potential PET-MAD choosing the steps, 7 runs (96 to 100 atoms): 47 to 76 s each on 16 vCPUs (AMD EPYC, AMD EPYC 9755).", "r²SCAN+rVV10 single point, with a search for lower electronic states, 10 runs (96 to 100 atoms): 74 to 177 s each on 16 vCPUs (AMD EPYC, AMD EPYC 9755, Intel Xeon).", "r²SCAN+rVV10 relaxation of a molecule in the DFT code, with the learned potential PET-MAD choosing the steps (2 atoms): 11 s on 8 vCPUs (AMD EPYC).", "r²SCAN+rVV10 single point of a molecule in the DFT code, with a search for lower electronic states (2 atoms): 15 s on 8 vCPUs (AMD EPYC).", "relaxations with the learned potential PET-MAD and D3(BJ) (98 atoms): 320 s on 8 vCPUs (AMD EPYC).", "search for the step's paths with the learned potential PET-MAD and D3(BJ) (100 atoms): 1,301 s on 16 vCPUs (AMD EPYC).", "starts for a second search with the learned potential PET-MAD and D3(BJ) (100 atoms): 391 s on 8 vCPUs (AMD EPYC).", "searches for saddles and their ends with a learned potential, and not DFT (100 atoms): 70 s on one shared H100.", "r²SCAN+rVV10 search for saddles and their ends in the DFT code, with the learned potential PET-MAD choosing the steps (100 atoms): 790 s on 16 vCPUs (Intel Xeon).", "rev-vdW-DF2 single point, with a search for lower electronic states, 2 runs (98 to 100 atoms): 37 to 96 s each on 16 vCPUs (AMD EPYC, AMD EPYC 9755).", "RPBE single point, with a search for lower electronic states, 2 runs (98 to 100 atoms): 68 to 85 s each on 16 vCPUs (AMD EPYC 9755, Intel Xeon).", "HSE06-D3(BJ) single point, with a search for lower electronic states (100 atoms): 20 s on one H100.", "ωB97M-V single point, with a search for lower electronic states (100 atoms): 42 s on one H100.", "rev-vdW-DF2 single point of a molecule in the DFT code, with a search for lower electronic states (2 atoms): 12 s on 8 vCPUs (AMD EPYC).", "RPBE single point of a molecule in the DFT code, with a search for lower electronic states (2 atoms): 6 s on 8 vCPUs (AMD EPYC).", "HSE06-D3(BJ) single point of a molecule in the DFT code, with a search for lower electronic states (2 atoms): 14 s on 8 vCPUs (AMD EPYC).", "ωB97M-V single point of a molecule in the DFT code, with a search for lower electronic states (2 atoms): 33 s on 8 vCPUs (AMD EPYC).", "HSE06-D3(BJ) single point, with a search for lower electronic states (98 atoms): 17 s on one H200.", "ωB97M-V single point, with a search for lower electronic states (98 atoms): 37 s on one H200.", "rev-vdW-DF2 single points on 3 structures in the DFT code, with a search for lower electronic states (100 atoms): 119 s on 16 vCPUs (AMD EPYC).", "RPBE single points on 3 structures in the DFT code, with a search for lower electronic states (100 atoms): 95 s on 16 vCPUs (AMD EPYC).", "HSE06-D3(BJ) single points on 3 structures in the DFT code, with a search for lower electronic states (100 atoms): 55 s on one H200.", "ωB97M-V single points on 3 structures in the DFT code, with a search for lower electronic states (100 atoms): 117 s on one H200.", "r²SCAN+rVV10 force constants by finite differences in the DFT code, 4 runs (98 to 100 atoms): 358 to 836 s each on 16 vCPUs (AMD EPYC, Intel Xeon).", "r²SCAN+rVV10 force constants by finite differences in the DFT code (2 atoms): 27 s on 8 vCPUs (AMD EPYC)."]}